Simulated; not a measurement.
{"formula": "MnTiSe3", "space_group": "C2/m", "property": "magnetic ground state among collinear orders", "method": {"name": "r²SCAN", "program": "dft", "known_error": "On insulators without a U in our tests, it told rightly whether a magnet has a net moment or is an antiferromagnet in 124 of 135, missed measured ordered moments by 0.4 μB on average, and gave an order to 9 of 22 that really have none. Its competing phases and elements may have used any of our builds. Put on one zero, their energies agreed within 0.13 meV per atom in nine of ten, but about one magnetic run in fifty ended in another state."}, "notes": ["The moments are spins alone, and a site's is that within a sphere whose radius is about 0.4 of its atom's shortest bond."], "caution": "Some of these results are doubtful; see the notes after them.", "structure": {"cell": {"a": 6.392, "b": 11.482, "c": 6.46, "beta": 109.53}, "sites": [["Mn", "4g", 0, 0.1615, 0], ["Ti", "4h", 0, 0.339, 0.5], ["Se", "4i", 0.2663, 0, 0.2569], ["Se", "8j", 0.2486, 0.3189, 0.2598]], "relaxed_in": "r²SCAN", "starting_structure": "a calculated one from the Alexandria database"}, "values": {"magnetic_order": "antiferromagnetic", "kind_of_order_is_decided_in_this_method": false, "net_moment_μB_per_formula_unit": 0.0, "site_moments_μB": {"Mn": [4.28, -4.28]}, "list_of_orders": [{"order": "the ground state's order (spins opposed in none of the Mn–Mn pairs at 3.71 Å, all at 3.79 Å, all at 6.46 Å and none at 6.50 Å)", "energy_meV_per_magnetic_atom": -2.4}, {"order": "spins opposed in none of the Mn–Mn pairs at 3.71 Å, half at 3.79 Å, none at 6.46 Å and half at 6.50 Å", "energy_meV_per_magnetic_atom": -2.1}, {"order": "spins opposed in none of the Mn–Mn pairs at 3.71 Å, none at 3.79 Å, all at 6.46 Å and all at 6.50 Å", "energy_meV_per_magnetic_atom": -1.7}, {"order": "spins opposed in all of the Mn–Mn pairs at 3.71 Å, all at 3.79 Å, none at 6.46 Å and all at 6.50 Å", "energy_meV_per_magnetic_atom": -1.1}, {"order": "parallel spins", "energy_meV_per_magnetic_atom": 0}]}, "ground_state": {"method": "r²SCAN", "program": "dft", "energy_above_hull_meV_per_atom": 105}, "notes_on_the_results": {"notes": ["By their coarse meshes of k-points, the list's energies can be several meV off.", "The magnetic order is undecided, since the lowest states are too close to rank with confidence. One of them has a net moment of 5.0 μB per formula unit, and the values are for another. Spins are parallel out to 3.71 Å, and opposed in all of the Mn–Mn pairs at 3.79 Å.", "This is the lowest state found from 13 collinear starts. The list's distances and energies, per Mn, are from rougher runs with fewer k-points, on the structure relaxed from parallel spins. With the full k-points, and relaxed only where that promised a gain, this state lies 2.4 meV per Mn below parallel spins. Relaxing this order promised next to no gain, so its structure is the one to which the parallel start relaxed. The list leaves out further states, from −0.7 up.", "Calculated moments can open a gap as narrow as this crystal's in one that is really a metal, as r²SCAN's do in TaSe₂, though a real gap may also be wider."]}}